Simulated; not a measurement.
{"material": "I in Au", "family": "solutes and stacking faults in silver and gold", "design": {"metal": "Au", "solute": "I"}, "subject": "A solute's effect on the intrinsic stacking fault of an fcc metal", "method": "The DFT code: r²SCAN with PAW at 420 eV and Gaussian smearing of 0.2 eV, extrapolated to none. Periodic stacks of six close-packed layers of four atoms, with and without an intrinsic fault, have their atoms relaxed in a fixed cell, on a mesh of 15×15×5 k-points, or 17×17×6 in Cu. A solute's volume comes from the stress in a cube of 108 atoms, which the learned potential PET-OMat relaxes first. It has 6×6×6 k-points, or 3×3×3 where a solute off centre leaves too little symmetry, which moved three solutes' volumes by 0.3 to 0.8 Å³. Solutes from Ti to Co, Nb to Ru and Ta to Os are given a starting spin. If PET-OMat finds that a rattle lowers any stack with the solute, all four start from its rattled minima. Those stacks, and the ones with spin in Ag or Au, have 11×11×4 k-points, or 13×13×5 in Cu.", "check_against_measurements": {"summary": "Six pure metals' faults were compared with the medians of electron microscopy's values (among them Cockayne 1971, Stobbs 1971, Jenkins 1972, Carter 1977, Mills 1989 and Balk 2001), and the ratio between two of them was about 30% off. Five solutes' slopes were 1.6 mJ/m² off for each at.%, against 2.7 for predicting no change: Sn in Ag (Ruff 1967), and in Cu, where ours were all steeper, Al (Carter 1977 and others), Mn (Phil. Mag. A 56, 161, 1987), Zn (Howie 1961) and Ge (J. Phys. Soc. Japan 18 Suppl. II, 118, 1963), the last two being single alloys of 8 to 10 at.% that we set against other studies' pure Cu. A sixth, Mg in Al (Kritzinger 1967), whose measured change is within its own error, was missed by 36. Those slopes took the pure metal as the zero. After tests in thicker stacks the third layer replaced it, and the same five are then 0.95 mJ/m² off, which is no fresh test. Differences between solutes were tested only within Cu, while nothing checks a solute in Au or the added volume.", "properties": {"slope of the stacking-fault energy": {"bar": "missed, with an error of 1.6 mJ/m² on five solutes in Cu and Ag, which is just at the bar and beats the 2.7 of predicting no change, though counting an imprecise measurement in Al would make both about 15, and the slope's zero has since been changed", "least_change_taken_as_resolved": "2.4 mJ/m² per at.%"}}}, "limits": "All is at 0 K. The solute takes the place of a metal atom and lies at random, so it doesn't gather at the fault, and whether it would dissolve or precipitate isn't tested. Each solute has six images of itself two bond lengths away in its layer, with their spins parallel. The third layer is the slope's zero, which leaves out whatever the solute does from afar, as by swelling the lattice. For six solutes in Cu, five of them picked since their third layer lay far from the pure metal's value, stacks of twelve layers gave slopes within 1.0 mJ/m² of these with their own farthest layer as the zero, and within 2.6 with the pure metal as the zero. All four slopes that were checked in Cu were 0.4 to 1.2 mJ/m² too negative, so the sign of a slope smaller than that is unsure. A solute with spin starts from one state in each cell, and no lower one is sought. In the DFT code, another start lowered the unrelaxed stack with the solute beside the fault by 0.04 to 0.06 eV for Ti in Ag, by 0.02 for V in Au, and by under 0.01 for six other pairs. There 0.01 eV is 0.4 mJ/m² in the slope, so the sign of Ti's in Ag is unsure.", "values": [{"property": "volume that one dissolved atom adds", "value": 14.372, "unit": "Å³"}, {"property": "stacking-fault energy of the pure metal", "value": 32.428, "unit": "mJ/m²"}, {"property": "slope of the stacking-fault energy", "value": -7.336, "unit": "mJ/m² per at.%"}], "report": "Au is fcc here, with a = 4.124 Å and a bulk modulus of 153 GPa.\nIn the grain, I (in place of one Au, 12 neighbours at 3.03 Å and the next at 4.12) changes the volume by +14.37 Å³, or +82% of one Au atom's. The learned potential PET-OMat relaxed that cell, and r²SCAN's forces on it were too small to ask for a further step.\nAt 0 K, the intrinsic stacking fault of pure Au costs 32.4 mJ/m². With I as a quarter of the first, second or third layer from the fault, it costs -7.9, 22.0 or 52.9. In so thin a stack the solute's images can shift all three alike, so the third is taken as the zero. A random solution has the first two's differences from it on both sides of the fault, so each at.% changes the fault's energy by -7.34 mJ/m².", "cells": [{"cell": "clean grain", "dft_version": "0.2.0", "k_mesh": [6, 6, 6], "energy_eV": -1421658.4147126144, "stress_GPa": [[-0.0061, 0.0, 0.0], [0.0, -0.0061, 0.0], [0.0, 0.0, -0.0061]], "total_site_moment_bohr_magnetons": 0.0, "start_made_by": "the ideal lattice", "start_angstrom": {"symbols": ["Au", "Au", "Au", "Au", "Au", "Au", "Au", "Au", "Au", "Au", "Au", "Au", "Au", "Au", "Au", "Au", "Au", "Au", "Au", "Au", "Au", "Au", "Au", "Au", "Au", "Au", "Au", "Au", "Au", "Au", "Au", "Au", "Au", "Au", "Au", "Au", "Au", "Au", "Au", "Au", "Au", "Au", "Au", "Au", "Au", "Au", "Au", "Au", "Au", "Au", "Au", "Au", "Au", "Au", "Au", "Au", "Au", "Au", "Au", "Au", "Au", "Au", "Au", "Au", "Au", "Au", "Au", "Au", "Au", "Au", "Au", "Au", "Au", "Au", "Au", "Au", "Au", "Au", "Au", "Au", "Au", "Au", "Au", "Au", "Au", "Au", "Au", "Au", "Au", "Au", "Au", "Au", "Au", "Au", "Au", "Au", "Au", "Au", "Au", "Au", "Au", "Au", "Au", "Au", "Au", "Au", "Au", "Au"], "cell": [[12.3729, 0.0, 0.0], [0.0, 12.3729, 0.0], [0.0, 0.0, 12.3729]], "positions": [[0.0, 0.0, 0.0], [0.0, 2.06215, 2.06215], [2.06215, 0.0, 2.06215], [2.06215, 2.06215, 0.0], [0.0, 0.0, 4.1243], [0.0, 2.06215, 6.18645], [2.06215, 0.0, 6.18645], [2.06215, 2.06215, 4.1243], [0.0, 0.0, 8.2486], [0.0, 2.06215, 10.31075], [2.06215, 0.0, 10.31075], [2.06215, 2.06215, 8.2486], [0.0, 4.1243, 0.0], [0.0, 6.18645, 2.06215], [2.06215, 4.1243, 2.06215], [2.06215, 6.18645, 0.0], [0.0, 4.1243, 4.1243], [0.0, 6.18645, 6.18645], [2.06215, 4.1243, 6.18645], [2.06215, 6.18645, 4.1243], [0.0, 4.1243, 8.2486], [0.0, 6.18645, 10.31075], [2.06215, 4.1243, 10.31075], [2.06215, 6.18645, 8.2486], [0.0, 8.2486, 0.0], [0.0, 10.31075, 2.06215], [2.06215, 8.2486, 2.06215], [2.06215, 10.31075, 0.0], [0.0, 8.2486, 4.1243], [0.0, 10.31075, 6.18645], [2.06215, 8.2486, 6.18645], [2.06215, 10.31075, 4.1243], [0.0, 8.2486, 8.2486], [0.0, 10.31075, 10.31075], [2.06215, 8.2486, 10.31075], [2.06215, 10.31075, 8.2486], [4.1243, 0.0, 0.0], [4.1243, 2.06215, 2.06215], [6.18645, 0.0, 2.06215], [6.18645, 2.06215, 0.0], [4.1243, 0.0, 4.1243], [4.1243, 2.06215, 6.18645], [6.18645, 0.0, 6.18645], [6.18645, 2.06215, 4.1243], [4.1243, 0.0, 8.2486], [4.1243, 2.06215, 10.31075], [6.18645, 0.0, 10.31075], [6.18645, 2.06215, 8.2486], [4.1243, 4.1243, 0.0], [4.1243, 6.18645, 2.06215], [6.18645, 4.1243, 2.06215], [6.18645, 6.18645, 0.0], [4.1243, 4.1243, 4.1243], [4.1243, 6.18645, 6.18645], [6.18645, 4.1243, 6.18645], [6.18645, 6.18645, 4.1243], [4.1243, 4.1243, 8.2486], [4.1243, 6.18645, 10.31075], [6.18645, 4.1243, 10.31075], [6.18645, 6.18645, 8.2486], [4.1243, 8.2486, 0.0], [4.1243, 10.31075, 2.06215], [6.18645, 8.2486, 2.06215], [6.18645, 10.31075, 0.0], [4.1243, 8.2486, 4.1243], [4.1243, 10.31075, 6.18645], [6.18645, 8.2486, 6.18645], [6.18645, 10.31075, 4.1243], [4.1243, 8.2486, 8.2486], [4.1243, 10.31075, 10.31075], [6.18645, 8.2486, 10.31075], [6.18645, 10.31075, 8.2486], [8.2486, 0.0, 0.0], [8.2486, 2.06215, 2.06215], [10.31075, 0.0, 2.06215], [10.31075, 2.06215, 0.0], [8.2486, 0.0, 4.1243], [8.2486, 2.06215, 6.18645], [10.31075, 0.0, 6.18645], [10.31075, 2.06215, 4.1243], [8.2486, 0.0, 8.2486], [8.2486, 2.06215, 10.31075], [10.31075, 0.0, 10.31075], [10.31075, 2.06215, 8.2486], [8.2486, 4.1243, 0.0], [8.2486, 6.18645, 2.06215], [10.31075, 4.1243, 2.06215], [10.31075, 6.18645, 0.0], [8.2486, 4.1243, 4.1243], [8.2486, 6.18645, 6.18645], [10.31075, 4.1243, 6.18645], [10.31075, 6.18645, 4.1243], [8.2486, 4.1243, 8.2486], [8.2486, 6.18645, 10.31075], [10.31075, 4.1243, 10.31075], [10.31075, 6.18645, 8.2486], [8.2486, 8.2486, 0.0], [8.2486, 10.31075, 2.06215], [10.31075, 8.2486, 2.06215], [10.31075, 10.31075, 0.0], [8.2486, 8.2486, 4.1243], [8.2486, 10.31075, 6.18645], [10.31075, 8.2486, 6.18645], [10.31075, 10.31075, 4.1243], [8.2486, 8.2486, 8.2486], [8.2486, 10.31075, 10.31075], [10.31075, 8.2486, 10.31075], [10.31075, 10.31075, 8.2486]]}, "relaxed_by_dft_angstrom": {"symbols": ["Au", "Au", "Au", "Au", "Au", "Au", "Au", "Au", "Au", "Au", "Au", "Au", "Au", "Au", "Au", "Au", "Au", "Au", "Au", "Au", "Au", "Au", "Au", "Au", "Au", "Au", "Au", "Au", "Au", "Au", "Au", "Au", "Au", "Au", "Au", "Au", "Au", "Au", "Au", "Au", "Au", "Au", "Au", "Au", "Au", "Au", "Au", "Au", "Au", "Au", "Au", "Au", "Au", "Au", "Au", "Au", "Au", "Au", "Au", "Au", "Au", "Au", "Au", "Au", "Au", "Au", "Au", "Au", "Au", "Au", "Au", "Au", "Au", "Au", "Au", "Au", "Au", "Au", "Au", "Au", "Au", "Au", "Au", "Au", "Au", "Au", "Au", "Au", "Au", "Au", "Au", "Au", "Au", "Au", "Au", "Au", "Au", "Au", "Au", "Au", "Au", "Au", "Au", "Au", "Au", "Au", "Au", "Au"], "cell": [[12.3729, 0.0, 0.0], [0.0, 12.3729, 0.0], [0.0, 0.0, 12.3729]], "positions": [[0.0, 0.0, 0.0], [0.0, 2.06215, 2.06215], [2.06215, 0.0, 2.06215], [2.06215, 2.06215, 0.0], [0.0, 0.0, 4.1243], [0.0, 2.06215, 6.18645], [2.06215, 0.0, 6.18645], [2.06215, 2.06215, 4.1243], [0.0, 0.0, 8.2486], [0.0, 2.06215, 10.31075], [2.06215, 0.0, 10.31075], [2.06215, 2.06215, 8.2486], [0.0, 4.1243, 0.0], [0.0, 6.18645, 2.06215], [2.06215, 4.1243, 2.06215], [2.06215, 6.18645, 0.0], [0.0, 4.1243, 4.1243], [0.0, 6.18645, 6.18645], [2.06215, 4.1243, 6.18645], [2.06215, 6.18645, 4.1243], [0.0, 4.1243, 8.2486], [0.0, 6.18645, 10.31075], [2.06215, 4.1243, 10.31075], [2.06215, 6.18645, 8.2486], [0.0, 8.2486, 0.0], [0.0, 10.31075, 2.06215], [2.06215, 8.2486, 2.06215], [2.06215, 10.31075, 0.0], [0.0, 8.2486, 4.1243], [0.0, 10.31075, 6.18645], [2.06215, 8.2486, 6.18645], [2.06215, 10.31075, 4.1243], [0.0, 8.2486, 8.2486], [0.0, 10.31075, 10.31075], [2.06215, 8.2486, 10.31075], [2.06215, 10.31075, 8.2486], [4.1243, 0.0, 0.0], [4.1243, 2.06215, 2.06215], [6.18645, 0.0, 2.06215], [6.18645, 2.06215, 0.0], [4.1243, 0.0, 4.1243], [4.1243, 2.06215, 6.18645], [6.18645, 0.0, 6.18645], [6.18645, 2.06215, 4.1243], [4.1243, 0.0, 8.2486], [4.1243, 2.06215, 10.31075], [6.18645, 0.0, 10.31075], [6.18645, 2.06215, 8.2486], [4.1243, 4.1243, 0.0], [4.1243, 6.18645, 2.06215], [6.18645, 4.1243, 2.06215], [6.18645, 6.18645, 0.0], [4.1243, 4.1243, 4.1243], [4.1243, 6.18645, 6.18645], [6.18645, 4.1243, 6.18645], [6.18645, 6.18645, 4.1243], [4.1243, 4.1243, 8.2486], [4.1243, 6.18645, 10.31075], [6.18645, 4.1243, 10.31075], [6.18645, 6.18645, 8.2486], [4.1243, 8.2486, 0.0], [4.1243, 10.31075, 2.06215], [6.18645, 8.2486, 2.06215], [6.18645, 10.31075, 0.0], [4.1243, 8.2486, 4.1243], [4.1243, 10.31075, 6.18645], [6.18645, 8.2486, 6.18645], [6.18645, 10.31075, 4.1243], [4.1243, 8.2486, 8.2486], [4.1243, 10.31075, 10.31075], [6.18645, 8.2486, 10.31075], [6.18645, 10.31075, 8.2486], [8.2486, 0.0, 0.0], [8.2486, 2.06215, 2.06215], [10.31075, 0.0, 2.06215], [10.31075, 2.06215, 0.0], [8.2486, 0.0, 4.1243], [8.2486, 2.06215, 6.18645], [10.31075, 0.0, 6.18645], [10.31075, 2.06215, 4.1243], [8.2486, 0.0, 8.2486], [8.2486, 2.06215, 10.31075], [10.31075, 0.0, 10.31075], [10.31075, 2.06215, 8.2486], [8.2486, 4.1243, 0.0], [8.2486, 6.18645, 2.06215], [10.31075, 4.1243, 2.06215], [10.31075, 6.18645, 0.0], [8.2486, 4.1243, 4.1243], [8.2486, 6.18645, 6.18645], [10.31075, 4.1243, 6.18645], [10.31075, 6.18645, 4.1243], [8.2486, 4.1243, 8.2486], [8.2486, 6.18645, 10.31075], [10.31075, 4.1243, 10.31075], [10.31075, 6.18645, 8.2486], [8.2486, 8.2486, 0.0], [8.2486, 10.31075, 2.06215], [10.31075, 8.2486, 2.06215], [10.31075, 10.31075, 0.0], [8.2486, 8.2486, 4.1243], [8.2486, 10.31075, 6.18645], [10.31075, 8.2486, 6.18645], [10.31075, 10.31075, 4.1243], [8.2486, 8.2486, 8.2486], [8.2486, 10.31075, 10.31075], [10.31075, 8.2486, 10.31075], [10.31075, 10.31075, 8.2486]]}}, {"cell": "grain with one I", "site": "in place of one Au, 12 neighbours at 3.03 Å and the next at 4.12", "energy_from_the_grain_eV": 0.0, "k_mesh": [6, 6, 6], "energy_eV": -1416020.6277337784, "stress_GPa": [[-1.1655, -0.0, -0.0], [-0.0, -1.1655, -0.0], [-0.0, -0.0, -1.1655]], "total_site_moment_bohr_magnetons": 0.0, "start_made_by": "relaxation in the learned potential PET-OMat", "start_angstrom": {"symbols": ["I", "Au", "Au", "Au", "Au", "Au", "Au", "Au", "Au", "Au", "Au", "Au", "Au", "Au", "Au", "Au", "Au", "Au", "Au", "Au", "Au", "Au", "Au", "Au", "Au", "Au", "Au", "Au", "Au", "Au", "Au", "Au", "Au", "Au", "Au", "Au", "Au", "Au", "Au", "Au", "Au", "Au", "Au", "Au", "Au", "Au", "Au", "Au", "Au", "Au", "Au", "Au", "Au", "Au", "Au", "Au", "Au", "Au", "Au", "Au", "Au", "Au", "Au", "Au", "Au", "Au", "Au", "Au", "Au", "Au", "Au", "Au", "Au", "Au", "Au", "Au", "Au", "Au", "Au", "Au", "Au", "Au", "Au", "Au", "Au", "Au", "Au", "Au", "Au", "Au", "Au", "Au", "Au", "Au", "Au", "Au", "Au", "Au", "Au", "Au", "Au", "Au", "Au", "Au", "Au", "Au", "Au", "Au"], "cell": [[12.3729, 0.0, 0.0], [0.0, 12.3729, 0.0], [0.0, 0.0, 12.3729]], "positions": [[0.001142, 0.002503, 0.005775], [0.001142, 2.145866, 2.149138], [2.144504, 0.002503, 2.149138], [2.144504, 2.145866, 0.005775], [0.001142, 0.002503, 4.122959], [0.001142, 2.062146, 6.192225], [2.060784, 0.002503, 6.192225], [2.074665, 2.076027, 4.1516], [0.001142, 0.002503, 8.261491], [0.001142, 2.145866, 10.235313], [2.144504, 0.002503, 10.235313], [2.074665, 2.076027, 8.23285], [0.001142, 4.119687, 0.005775], [0.001142, 6.188953, 2.065418], [2.074665, 4.148328, 2.079299], [2.060784, 6.188953, 0.005775], [0.001142, 4.162566, 4.165838], [0.001142, 6.188953, 6.192225], [2.073427, 4.130603, 6.192225], [2.073427, 6.188953, 4.133875], [0.001142, 4.162566, 8.218612], [0.001142, 6.188953, 10.319032], [2.074665, 4.148328, 10.305151], [2.073427, 6.188953, 8.250575], [0.001142, 8.258219, 0.005775], [0.001142, 10.232041, 2.149138], [2.074665, 8.229578, 2.079299], [2.144504, 10.232041, 0.005775], [0.001142, 8.21534, 4.165838], [0.001142, 10.31576, 6.192225], [2.073427, 8.247303, 6.192225], [2.074665, 10.301879, 4.1516], [0.001142, 8.21534, 8.218612], [0.001142, 10.232041, 10.235313], [2.074665, 8.229578, 10.305151], [2.074665, 10.301879, 8.23285], [4.118325, 0.002503, 0.005775], [4.146967, 2.076027, 2.079299], [6.187592, 0.002503, 2.065418], [6.187592, 2.062146, 0.005775], [4.161204, 0.002503, 4.165838], [4.129241, 2.074788, 6.192225], [6.187592, 0.002503, 6.192225], [6.187592, 2.074788, 4.133875], [4.161204, 0.002503, 8.218612], [4.146967, 2.076027, 10.305151], [6.187592, 0.002503, 10.319032], [6.187592, 2.074788, 8.250575], [4.161204, 4.162566, 0.005775], [4.129241, 6.188953, 2.07806], [6.187592, 4.130603, 2.07806], [6.187592, 6.188953, 0.005775], [4.130495, 4.131857, 4.135129], [4.130477, 6.188953, 6.192225], [6.187592, 4.131838, 6.192225], [6.187592, 6.188953, 4.13511], [4.130495, 4.131857, 8.249322], [4.129241, 6.188953, 10.30639], [6.187592, 4.130603, 10.30639], [6.187592, 6.188953, 8.24934], [4.161204, 8.21534, 0.005775], [4.146967, 10.301879, 2.079299], [6.187592, 8.247303, 2.07806], [6.187592, 10.31576, 0.005775], [4.130495, 8.24605, 4.135129], [4.129241, 10.303118, 6.192225], [6.187592, 8.246068, 6.192225], [6.187592, 10.303118, 4.133875], [4.130495, 8.24605, 8.249322], [4.146967, 10.301879, 10.305151], [6.187592, 8.247303, 10.30639], [6.187592, 10.303118, 8.250575], [8.256858, 0.002503, 0.005775], [8.228217, 2.076027, 2.079299], [10.230679, 0.002503, 2.149138], [10.230679, 2.145866, 0.005775], [8.213979, 0.002503, 4.165838], [8.245942, 2.074788, 6.192225], [10.314399, 0.002503, 6.192225], [10.300518, 2.076027, 4.1516], [8.213979, 0.002503, 8.218612], [8.228217, 2.076027, 10.305151], [10.230679, 0.002503, 10.235313], [10.300518, 2.076027, 8.23285], [8.213979, 4.162566, 0.005775], [8.245942, 6.188953, 2.07806], [10.300518, 4.148328, 2.079299], [10.314399, 6.188953, 0.005775], [8.244688, 4.131857, 4.135129], [8.244706, 6.188953, 6.192225], [10.301756, 4.130603, 6.192225], [10.301756, 6.188953, 4.133875], [8.244688, 4.131857, 8.249322], [8.245942, 6.188953, 10.30639], [10.300518, 4.148328, 10.305151], [10.301756, 6.188953, 8.250575], [8.213979, 8.21534, 0.005775], [8.228217, 10.301879, 2.079299], [10.300518, 8.229578, 2.079299], [10.230679, 10.232041, 0.005775], [8.244688, 8.24605, 4.135129], [8.245942, 10.303118, 6.192225], [10.301756, 8.247303, 6.192225], [10.300518, 10.301879, 4.1516], [8.244688, 8.24605, 8.249322], [8.228217, 10.301879, 10.305151], [10.300518, 8.229578, 10.305151], [10.300518, 10.301879, 8.23285]]}, "relaxed_by_dft_angstrom": {"symbols": ["I", "Au", "Au", "Au", "Au", "Au", "Au", "Au", "Au", "Au", "Au", "Au", "Au", "Au", "Au", "Au", "Au", "Au", "Au", "Au", "Au", "Au", "Au", "Au", "Au", "Au", "Au", "Au", "Au", "Au", "Au", "Au", "Au", "Au", "Au", "Au", "Au", "Au", "Au", "Au", "Au", "Au", "Au", "Au", "Au", "Au", "Au", "Au", "Au", "Au", "Au", "Au", "Au", "Au", "Au", "Au", "Au", "Au", "Au", "Au", "Au", "Au", "Au", "Au", "Au", "Au", "Au", "Au", "Au", "Au", "Au", "Au", "Au", "Au", "Au", "Au", "Au", "Au", "Au", "Au", "Au", "Au", "Au", "Au", "Au", "Au", "Au", "Au", "Au", "Au", "Au", "Au", "Au", "Au", "Au", "Au", "Au", "Au", "Au", "Au", "Au", "Au", "Au", "Au", "Au", "Au", "Au", "Au"], "cell": [[12.3729, 0.0, 0.0], [0.0, 12.3729, 0.0], [0.0, 0.0, 12.3729]], "positions": [[0.001142, 0.002503, 0.005775], [0.001142, 2.145866, 2.149138], [2.144504, 0.002503, 2.149138], [2.144504, 2.145866, 0.005775], [0.001142, 0.002503, 4.122959], [0.001142, 2.062146, 6.192225], [2.060785, 0.002503, 6.192225], [2.074666, 2.076027, 4.1516], [0.001142, 0.002503, 8.261491], [0.001142, 2.145866, 10.235313], [2.144504, 0.002503, 10.235313], [2.074666, 2.076027, 8.23285], [0.001142, 4.119687, 0.005775], [0.001142, 6.188953, 2.065418], [2.074666, 4.148328, 2.079299], [2.060785, 6.188953, 0.005775], [0.001142, 4.162566, 4.165838], [0.001142, 6.188953, 6.192225], [2.073427, 4.130603, 6.192225], [2.073427, 6.188953, 4.133875], [0.001142, 4.162566, 8.218612], [0.001142, 6.188953, 10.319032], [2.074666, 4.148328, 10.305151], [2.073427, 6.188953, 8.250575], [0.001142, 8.258219, 0.005775], [0.001142, 10.232041, 2.149138], [2.074666, 8.229578, 2.079299], [2.144504, 10.232041, 0.005775], [0.001142, 8.21534, 4.165838], [0.001142, 10.31576, 6.192225], [2.073427, 8.247303, 6.192225], [2.074666, 10.301879, 4.1516], [0.001142, 8.21534, 8.218612], [0.001142, 10.232041, 10.235313], [2.074666, 8.229578, 10.305151], [2.074666, 10.301879, 8.23285], [4.118326, 0.002503, 0.005775], [4.146967, 2.076027, 2.079299], [6.187592, 0.002503, 2.065418], [6.187592, 2.062146, 0.005775], [4.161205, 0.002503, 4.165838], [4.129242, 2.074788, 6.192225], [6.187592, 0.002503, 6.192225], [6.187592, 2.074788, 4.133875], [4.161205, 0.002503, 8.218612], [4.146967, 2.076027, 10.305151], [6.187592, 0.002503, 10.319032], [6.187592, 2.074788, 8.250575], [4.161205, 4.162566, 0.005775], [4.129242, 6.188953, 2.07806], [6.187592, 4.130603, 2.07806], [6.187592, 6.188953, 0.005775], [4.130495, 4.131857, 4.135129], [4.130477, 6.188953, 6.192225], [6.187592, 4.131838, 6.192225], [6.187592, 6.188953, 4.13511], [4.130495, 4.131857, 8.249322], [4.129242, 6.188953, 10.30639], [6.187592, 4.130603, 10.30639], [6.187592, 6.188953, 8.24934], [4.161205, 8.21534, 0.005775], [4.146967, 10.301879, 2.079299], [6.187592, 8.247303, 2.07806], [6.187592, 10.31576, 0.005775], [4.130495, 8.24605, 4.135129], [4.129242, 10.303118, 6.192225], [6.187592, 8.246068, 6.192225], [6.187592, 10.303118, 4.133875], [4.130495, 8.24605, 8.249322], [4.146967, 10.301879, 10.305151], [6.187592, 8.247303, 10.30639], [6.187592, 10.303118, 8.250575], [8.256858, 0.002503, 0.005775], [8.228217, 2.076027, 2.079299], [10.230679, 0.002503, 2.149138], [10.230679, 2.145866, 0.005775], [8.213979, 0.002503, 4.165838], [8.245942, 2.074788, 6.192225], [10.314399, 0.002503, 6.192225], [10.300518, 2.076027, 4.1516], [8.213979, 0.002503, 8.218612], [8.228217, 2.076027, 10.305151], [10.230679, 0.002503, 10.235313], [10.300518, 2.076027, 8.23285], [8.213979, 4.162566, 0.005775], [8.245942, 6.188953, 2.07806], [10.300518, 4.148328, 2.079299], [10.314399, 6.188953, 0.005775], [8.244688, 4.131857, 4.135129], [8.244707, 6.188953, 6.192225], [10.301757, 4.130603, 6.192225], [10.301757, 6.188953, 4.133875], [8.244688, 4.131857, 8.249322], [8.245942, 6.188953, 10.30639], [10.300518, 4.148328, 10.305151], [10.301757, 6.188953, 8.250575], [8.213979, 8.21534, 0.005775], [8.228217, 10.301879, 2.079299], [10.300518, 8.229578, 2.079299], [10.230679, 10.232041, 0.005775], [8.244688, 8.24605, 4.135129], [8.245942, 10.303118, 6.192225], [10.301757, 8.247303, 6.192225], [10.300518, 10.301879, 4.1516], [8.244688, 8.24605, 8.249322], [8.228217, 10.301879, 10.305151], [10.300518, 8.229578, 10.305151], [10.300518, 10.301879, 8.23285]]}}, {"cell": "close-packed stack, pure, with no fault", "dft_version": "0.2.0", "k_mesh": [15, 15, 5], "energy_eV": -315924.10330173257, "stress_GPa": [[-0.015, 0.0, -0.0], [0.0, -0.015, -0.0], [-0.0, -0.0, -0.097]], "total_site_moment_bohr_magnetons": 0.0, "start_made_by": "the ideal lattice", "start_angstrom": {"symbols": ["Au", "Au", "Au", "Au", "Au", "Au", "Au", "Au", "Au", "Au", "Au", "Au", "Au", "Au", "Au", "Au", "Au", "Au", "Au", "Au", "Au", "Au", "Au", "Au"], "cell": [[5.832217, -0.0, -0.0], [2.916108, 5.050848, -0.0], [0.0, -0.0, 14.285955]], "positions": [[0.0, 0.0, 0.0], [1.458054, 2.525424, -0.0], [2.916108, -0.0, -0.0], [4.374163, 2.525424, -0.0], [1.458054, 0.841808, 2.380993], [2.916108, 3.367232, 2.380993], [4.374163, 0.841808, 2.380993], [5.832217, 3.367232, 2.380993], [2.916108, 1.683616, 4.761985], [4.374163, 4.20904, 4.761985], [5.832217, 1.683616, 4.761985], [7.290271, 4.20904, 4.761985], [4.374163, 2.525424, 7.142978], [2.916108, -0.0, 7.142978], [1.458054, 2.525424, 7.142978], [-0.0, -0.0, 7.142978], [5.832217, 3.367232, 9.52397], [4.374163, 0.841808, 9.52397], [2.916108, 3.367232, 9.52397], [1.458054, 0.841808, 9.52397], [7.290271, 4.20904, 11.904963], [5.832217, 1.683616, 11.904963], [4.374163, 4.20904, 11.904963], [2.916108, 1.683616, 11.904963]]}, "relaxed_by_dft_angstrom": {"symbols": ["Au", "Au", "Au", "Au", "Au", "Au", "Au", "Au", "Au", "Au", "Au", "Au", "Au", "Au", "Au", "Au", "Au", "Au", "Au", "Au", "Au", "Au", "Au", "Au"], "cell": [[5.832217, 0.0, 0.0], [2.916108, 5.050848, 0.0], [0.0, 0.0, 14.285955]], "positions": [[0.0, 0.0, 0.0], [1.458054, 2.525424, 0.0], [2.916109, 0.0, 0.0], [4.374163, 2.525424, 0.0], [1.458054, 0.841808, 2.380993], [2.916108, 3.367232, 2.380993], [4.374163, 0.841808, 2.380993], [5.832217, 3.367232, 2.380993], [2.916108, 1.683616, 4.761985], [4.374162, 4.20904, 4.761985], [5.832217, 1.683616, 4.761985], [7.290271, 4.20904, 4.761985], [4.374163, 2.525424, 7.142978], [2.916109, 0.0, 7.142978], [1.458054, 2.525424, 7.142978], [0.0, 0.0, 7.142978], [5.832217, 3.367232, 9.52397], [4.374163, 0.841808, 9.52397], [2.916108, 3.367232, 9.52397], [1.458054, 0.841808, 9.52397], [7.290271, 4.20904, 11.904963], [5.832217, 1.683616, 11.904963], [4.374162, 4.20904, 11.904963], [2.916108, 1.683616, 11.904963]]}}, {"cell": "close-packed stack, pure, with a fault", "dft_version": "0.2.0", "k_mesh": [15, 15, 5], "energy_eV": -315924.04367956345, "stress_GPa": [[0.1428, 0.0055, 0.0061], [0.0055, 0.1492, -0.0035], [0.0061, -0.0035, -0.6227]], "total_site_moment_bohr_magnetons": 0.0, "start_made_by": "the ideal lattice", "start_angstrom": {"symbols": ["Au", "Au", "Au", "Au", "Au", "Au", "Au", "Au", "Au", "Au", "Au", "Au", "Au", "Au", "Au", "Au", "Au", "Au", "Au", "Au", "Au", "Au", "Au", "Au"], "cell": [[5.832217, -0.0, -0.0], [2.916108, 5.050848, -0.0], [-1.458054, 0.841808, 14.285955]], "positions": [[0.0, 0.0, 0.0], [1.458054, 2.525424, -0.0], [2.916108, -0.0, -0.0], [4.374163, 2.525424, -0.0], [1.458054, 0.841808, 2.380993], [2.916108, 3.367232, 2.380993], [4.374163, 0.841808, 2.380993], [5.832217, 3.367232, 2.380993], [2.916108, 1.683616, 4.761985], [4.374163, 4.20904, 4.761985], [5.832217, 1.683616, 4.761985], [7.290271, 4.20904, 4.761985], [4.374163, 2.525424, 7.142978], [5.832217, 5.050848, 7.142978], [1.458054, 2.525424, 7.142978], [2.916108, 5.050848, 7.142978], [5.832217, 3.367232, 9.52397], [4.374163, 0.841808, 9.52397], [2.916108, 3.367232, 9.52397], [1.458054, 0.841808, 9.52397], [1.458054, 4.20904, 11.904963], [0.0, 1.683616, 11.904963], [4.374163, 4.20904, 11.904963], [2.916108, 1.683616, 11.904963]]}, "relaxed_by_dft_angstrom": {"symbols": ["Au", "Au", "Au", "Au", "Au", "Au", "Au", "Au", "Au", "Au", "Au", "Au", "Au", "Au", "Au", "Au", "Au", "Au", "Au", "Au", "Au", "Au", "Au", "Au"], "cell": [[5.832217, 0.0, 0.0], [2.916108, 5.050848, 0.0], [-1.458054, 0.841808, 14.285955]], "positions": [[-7.6e-05, 4.4e-05, 0.008715], [1.457978, 2.525468, 0.008715], [2.916033, 4.4e-05, 0.008715], [4.374087, 2.525468, 0.008715], [1.45807, 0.841799, 2.394103], [2.916124, 3.367223, 2.394103], [4.374178, 0.841799, 2.394103], [5.832232, 3.367223, 2.394103], [2.916099, 1.683621, 4.766628], [4.374153, 4.209045, 4.766628], [5.832208, 1.683621, 4.766628], [7.290262, 4.209045, 4.766628], [4.374172, 2.525419, 7.138335], [5.832226, 5.050843, 7.138335], [1.458063, 2.525419, 7.138335], [2.916117, 5.050843, 7.138335], [5.832201, 3.367241, 9.51086], [4.374147, 0.841817, 9.51086], [2.916093, 3.367241, 9.51086], [1.458039, 0.841817, 9.51086], [1.45813, 4.208996, 11.896248], [7.6e-05, 1.683572, 11.896248], [4.374238, 4.208996, 11.896248], [2.916184, 1.683572, 11.896248]]}}, {"cell": "close-packed stack, one I, with no fault", "k_mesh": [15, 15, 5], "energy_eV": -310286.23680284776, "stress_GPa": [[0.3695, 0.0, -0.0], [0.0, 0.3695, 0.0], [-0.0, 0.0, -0.041]], "total_site_moment_bohr_magnetons": 0.0, "start_made_by": "the ideal lattice", "start_angstrom": {"symbols": ["I", "Au", "Au", "Au", "Au", "Au", "Au", "Au", "Au", "Au", "Au", "Au", "Au", "Au", "Au", "Au", "Au", "Au", "Au", "Au", "Au", "Au", "Au", "Au"], "cell": [[5.898685, 0.0, -0.0], [2.949342, 5.108411, -0.0], [0.0, 0.0, 14.448768]], "positions": [[0.0, 0.0, 0.0], [1.474671, 2.554205, -0.0], [2.949342, 0.0, -0.0], [4.424014, 2.554205, -0.0], [1.474671, 0.851402, 2.408128], [2.949342, 3.405607, 2.408128], [4.424014, 0.851402, 2.408128], [5.898685, 3.405607, 2.408128], [2.949342, 1.702804, 4.816256], [4.424014, 4.257009, 4.816256], [5.898685, 1.702804, 4.816256], [7.373356, 4.257009, 4.816256], [4.424014, 2.554205, 7.224384], [2.949342, -0.0, 7.224384], [1.474671, 2.554205, 7.224384], [0.0, -0.0, 7.224384], [5.898685, 3.405607, 9.632512], [4.424014, 0.851402, 9.632512], [2.949342, 3.405607, 9.632512], [1.474671, 0.851402, 9.632512], [7.373356, 4.257009, 12.04064], [5.898685, 1.702804, 12.04064], [4.424014, 4.257009, 12.04064], [2.949342, 1.702804, 12.04064]]}, "relaxed_by_dft_angstrom": {"symbols": ["I", "Au", "Au", "Au", "Au", "Au", "Au", "Au", "Au", "Au", "Au", "Au", "Au", "Au", "Au", "Au", "Au", "Au", "Au", "Au", "Au", "Au", "Au", "Au"], "cell": [[5.898685, 0.0, 0.0], [2.949342, 5.108411, 0.0], [0.0, 0.0, 14.448768]], "positions": [[0.0, -0.0, -0.0], [1.474671, 2.554205, -0.0], [2.949343, -0.0, -0.0], [4.424014, 2.554205, -0.0], [1.506867, 0.86999, 2.569156], [2.949342, 3.368431, 2.569156], [4.391818, 0.86999, 2.569156], [5.898685, 3.405607, 2.40082], [2.949342, 1.702804, 4.931999], [4.435479, 4.25039, 4.863557], [5.898685, 1.716043, 4.863557], [7.361891, 4.25039, 4.863557], [4.424014, 2.554205, 7.224384], [2.949343, -0.0, 7.224384], [1.474671, 2.554205, 7.224384], [0.0, -0.0, 7.224384], [5.898685, 3.405607, 9.516769], [4.412548, 0.858021, 9.585211], [2.949342, 3.392368, 9.585211], [1.486137, 0.858021, 9.585211], [7.34116, 4.238421, 11.879612], [5.898685, 1.73998, 11.879612], [4.456209, 4.238421, 11.879612], [2.949342, 1.702804, 12.047948]]}}, {"cell": "close-packed stack, one I in layer 1 from a fault", "k_mesh": [15, 15, 5], "energy_eV": -310286.2516766237, "stress_GPa": [[0.4688, -0.0289, -0.0771], [-0.0289, 0.4354, 0.0445], [-0.0771, 0.0445, -0.0121]], "total_site_moment_bohr_magnetons": 0.0, "start_made_by": "the ideal lattice", "start_angstrom": {"symbols": ["I", "Au", "Au", "Au", "Au", "Au", "Au", "Au", "Au", "Au", "Au", "Au", "Au", "Au", "Au", "Au", "Au", "Au", "Au", "Au", "Au", "Au", "Au", "Au"], "cell": [[5.898685, 0.0, -0.0], [2.949342, 5.108411, -0.0], [-1.474671, 0.851402, 14.448768]], "positions": [[0.0, 0.0, 0.0], [1.474671, 2.554205, -0.0], [2.949342, 0.0, -0.0], [4.424014, 2.554205, -0.0], [1.474671, 0.851402, 2.408128], [2.949342, 3.405607, 2.408128], [4.424014, 0.851402, 2.408128], [5.898685, 3.405607, 2.408128], [2.949342, 1.702804, 4.816256], [4.424014, 4.257009, 4.816256], [5.898685, 1.702804, 4.816256], [7.373356, 4.257009, 4.816256], [4.424014, 2.554205, 7.224384], [5.898685, 5.108411, 7.224384], [1.474671, 2.554205, 7.224384], [2.949342, 5.108411, 7.224384], [5.898685, 3.405607, 9.632512], [4.424014, 0.851402, 9.632512], [2.949342, 3.405607, 9.632512], [1.474671, 0.851402, 9.632512], [1.474671, 4.257009, 12.04064], [0.0, 1.702804, 12.04064], [4.424014, 4.257009, 12.04064], [2.949342, 1.702804, 12.04064]]}, "relaxed_by_dft_angstrom": {"symbols": ["I", "Au", "Au", "Au", "Au", "Au", "Au", "Au", "Au", "Au", "Au", "Au", "Au", "Au", "Au", "Au", "Au", "Au", "Au", "Au", "Au", "Au", "Au", "Au"], "cell": [[5.898685, 0.0, 0.0], [2.949342, 5.108411, 0.0], [-1.474671, 0.851402, 14.448768]], "positions": [[0.00635, -0.003666, -0.066951], [1.490919, 2.544825, 0.025245], [2.953268, 0.017224, 0.031493], [4.41106, 2.542194, 0.031493], [1.49984, 0.8707, 2.565367], [2.945214, 3.374162, 2.565367], [4.392624, 0.869525, 2.567031], [5.897123, 3.406509, 2.406851], [2.943895, 1.705949, 4.942697], [4.433648, 4.251446, 4.854924], [5.897336, 1.716821, 4.860837], [7.360542, 4.251169, 4.860837], [4.431968, 2.557241, 7.223215], [5.900033, 5.100004, 7.223215], [1.464549, 2.56005, 7.236294], [2.947898, 5.109245, 7.209917], [5.873928, 3.419901, 9.570531], [4.423856, 0.851493, 9.569576], [2.969917, 3.416262, 9.559785], [1.475731, 0.828256, 9.559785], [1.480593, 4.211448, 11.875595], [0.042418, 1.720456, 11.875595], [4.426477, 4.255587, 12.057191], [2.912402, 1.724132, 11.881786]]}}, {"cell": "close-packed stack, one I in layer 2 from a fault", "k_mesh": [15, 15, 5], "energy_eV": -310286.1953575612, "stress_GPa": [[0.5192, -0.0171, -0.0686], [-0.0171, 0.4994, 0.0396], [-0.0686, 0.0396, -0.3307]], "total_site_moment_bohr_magnetons": 0.0, "start_made_by": "the ideal lattice", "start_angstrom": {"symbols": ["Au", "Au", "Au", "Au", "I", "Au", "Au", "Au", "Au", "Au", "Au", "Au", "Au", "Au", "Au", "Au", "Au", "Au", "Au", "Au", "Au", "Au", "Au", "Au"], "cell": [[5.898685, 0.0, -0.0], [2.949342, 5.108411, -0.0], [-1.474671, 0.851402, 14.448768]], "positions": [[0.0, 0.0, 0.0], [1.474671, 2.554205, -0.0], [2.949342, 0.0, -0.0], [4.424014, 2.554205, -0.0], [1.474671, 0.851402, 2.408128], [2.949342, 3.405607, 2.408128], [4.424014, 0.851402, 2.408128], [5.898685, 3.405607, 2.408128], [2.949342, 1.702804, 4.816256], [4.424014, 4.257009, 4.816256], [5.898685, 1.702804, 4.816256], [7.373356, 4.257009, 4.816256], [4.424014, 2.554205, 7.224384], [5.898685, 5.108411, 7.224384], [1.474671, 2.554205, 7.224384], [2.949342, 5.108411, 7.224384], [5.898685, 3.405607, 9.632512], [4.424014, 0.851402, 9.632512], [2.949342, 3.405607, 9.632512], [1.474671, 0.851402, 9.632512], [1.474671, 4.257009, 12.04064], [0.0, 1.702804, 12.04064], [4.424014, 4.257009, 12.04064], [2.949342, 1.702804, 12.04064]]}, "relaxed_by_dft_angstrom": {"symbols": ["Au", "Au", "Au", "Au", "I", "Au", "Au", "Au", "Au", "Au", "Au", "Au", "Au", "Au", "Au", "Au", "Au", "Au", "Au", "Au", "Au", "Au", "Au", "Au"], "cell": [[5.898685, 0.0, 0.0], [2.949342, 5.108411, 0.0], [-1.474671, 0.851402, 14.448768]], "positions": [[-0.046133, -0.019441, -0.146461], [1.468441, 2.603878, -0.146461], [2.984595, -0.020353, -0.162242], [4.419612, 2.556746, 0.016302], [1.480523, 0.848023, 2.322239], [2.95627, 3.401607, 2.456294], [4.427944, 0.854449, 2.448962], [5.898011, 3.40068, 2.448962], [2.975778, 1.718361, 4.970571], [4.423758, 4.226336, 4.970571], [5.873124, 1.717561, 4.969082], [7.37284, 4.257307, 4.827632], [4.426629, 2.552695, 7.341827], [5.909254, 5.102309, 7.264412], [1.474935, 2.564058, 7.265608], [2.940942, 5.103256, 7.265608], [5.907973, 3.411092, 9.628562], [4.423908, 0.840615, 9.628562], [2.939593, 3.411236, 9.614112], [1.475659, 0.850832, 9.618842], [1.494595, 4.245506, 11.982682], [-0.003245, 1.704677, 11.97529], [4.405274, 4.243924, 11.963362], [2.951305, 1.725575, 11.963362]]}}, {"cell": "close-packed stack, one I in layer 3 from a fault", "k_mesh": [15, 15, 5], "energy_eV": -310286.13728479616, "stress_GPa": [[0.5943, -0.012, -0.0599], [-0.012, 0.5804, 0.0346], [-0.0599, 0.0346, -0.5277]], "total_site_moment_bohr_magnetons": 0.0, "start_made_by": "the ideal lattice", "start_angstrom": {"symbols": ["Au", "Au", "Au", "Au", "Au", "Au", "Au", "Au", "I", "Au", "Au", "Au", "Au", "Au", "Au", "Au", "Au", "Au", "Au", "Au", "Au", "Au", "Au", "Au"], "cell": [[5.898685, 0.0, -0.0], [2.949342, 5.108411, -0.0], [-1.474671, 0.851402, 14.448768]], "positions": [[0.0, 0.0, 0.0], [1.474671, 2.554205, -0.0], [2.949342, 0.0, -0.0], [4.424014, 2.554205, -0.0], [1.474671, 0.851402, 2.408128], [2.949342, 3.405607, 2.408128], [4.424014, 0.851402, 2.408128], [5.898685, 3.405607, 2.408128], [2.949342, 1.702804, 4.816256], [4.424014, 4.257009, 4.816256], [5.898685, 1.702804, 4.816256], [7.373356, 4.257009, 4.816256], [4.424014, 2.554205, 7.224384], [5.898685, 5.108411, 7.224384], [1.474671, 2.554205, 7.224384], [2.949342, 5.108411, 7.224384], [5.898685, 3.405607, 9.632512], [4.424014, 0.851402, 9.632512], [2.949342, 3.405607, 9.632512], [1.474671, 0.851402, 9.632512], [1.474671, 4.257009, 12.04064], [0.0, 1.702804, 12.04064], [4.424014, 4.257009, 12.04064], [2.949342, 1.702804, 12.04064]]}, "relaxed_by_dft_angstrom": {"symbols": ["Au", "Au", "Au", "Au", "Au", "Au", "Au", "Au", "I", "Au", "Au", "Au", "Au", "Au", "Au", "Au", "Au", "Au", "Au", "Au", "Au", "Au", "Au", "Au"], "cell": [[5.898685, 0.0, 0.0], [2.949342, 5.108411, 0.0], [-1.474671, 0.851402, 14.448768]], "positions": [[8.5e-05, -4.9e-05, -0.117049], [1.466929, 2.558675, -0.035257], [2.949274, -0.010606, -0.030861], [4.433164, 2.559567, -0.030861], [1.439632, 0.83165, 2.266761], [2.948928, 3.445828, 2.266761], [4.459275, 0.831043, 2.266386], [5.899269, 3.40527, 2.427543], [2.949259, 1.702852, 4.816937], [4.42281, 4.257704, 4.818809], [5.89857, 1.70353, 4.821896], [7.372669, 4.256746, 4.821896], [4.45513, 2.576146, 7.372572], [5.895242, 5.070493, 7.372572], [1.439161, 2.574707, 7.37906], [2.947852, 5.109271, 7.2146], [5.892531, 3.40916, 9.741585], [4.435329, 0.844869, 9.65624], [2.952309, 3.419303, 9.664871], [1.464294, 0.841984, 9.664871], [1.485676, 4.253274, 12.026472], [0.008737, 1.69514, 12.026472], [4.419396, 4.259675, 12.056745], [2.946065, 1.704696, 12.018656]]}}], "run_times": ["r²SCAN equation of state in the DFT code (1 atoms): 14 s on 16 vCPUs (Intel Xeon).", "vibrations with the learned potential PET-OMat (108 atoms): 68 s on 16 vCPUs (Intel Xeon).", "search for sites, and vibrations, with the learned potential PET-OMat (108 atoms): 124 s on 16 vCPUs (AMD EPYC).", "r²SCAN relaxation, 4 runs (24 to 108 atoms): 36 to 180 s each on 16 vCPUs (AMD EPYC, Intel Xeon).", "r²SCAN relaxation, 4 runs (24 atoms): 57 to 637 s each on 60 vCPUs (AMD EPYC).", "search for states of lower symmetry with the learned potential PET-OMat (24 atoms): 23 s on 16 vCPUs (AMD EPYC)."]}